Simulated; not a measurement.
{"formula": "Y3MgAlS7", "space_group": "P6_3", "property": "electric field gradients and quadrupole couplings", "method": {"name": "r²SCAN", "program": "dft", "known_error": "In our tests on 74 crystals, 83 quadrupole couplings of various elements lay typically 10% from the measured ones, and within 25% four times in five, though small ones can be far off."}, "notes": ["The gradients are for atoms at rest. Vzz is the tensor's principal value of largest size. A coupling is the size of eQVzz/h, for the isotope's tabulated quadrupole moment Q (Stone, IAEA, INDC(NDS)-0833, 2021). A site's number counts its element's sites in the structure's order.", "The remaining notes are on the crystal's structure and ground state.", "The gap in r²SCAN is typically 20 to 30% too narrow, by our tests."], "values": {"sites": {"Y": {"Vzz_1e21_V_per_m2": -5.59, "asymmetry": 0.03}, "Mg": {"Vzz_1e21_V_per_m2": -0.095, "asymmetry": 0.0, "isotope": "25Mg", "quadrupole_coupling_size_MHz": 0.458, "highest_NQR_line_MHz": 0.137}, "Al": {"Vzz_1e21_V_per_m2": -0.25, "asymmetry": 0.0, "Vzz_axis": "along c (towards a neighbouring S)", "isotope": "27Al", "quadrupole_coupling_size_MHz": 0.892, "highest_NQR_line_MHz": 0.268}, "S1": {"Vzz_1e21_V_per_m2": 4.64, "asymmetry": 0.0, "isotope": "33S", "quadrupole_coupling_size_MHz": 7.79, "highest_NQR_line_MHz": 3.9}, "S2": {"Vzz_1e21_V_per_m2": 2.37, "asymmetry": 0.25, "isotope": "33S", "quadrupole_coupling_size_MHz": 3.98, "highest_NQR_line_MHz": 2.01}, "S3": {"Vzz_1e21_V_per_m2": -2.39, "asymmetry": 0.61, "isotope": "33S", "quadrupole_coupling_size_MHz": 4.01, "highest_NQR_line_MHz": 2.13}}}, "structure": {"cell": {"a": 9.7, "c": 6.163}, "sites": [["Y", "6c", 0.1521, 0.3811, 0], ["Mg", "2a", 0, 0, 0.3305], ["Al", "2b", "1/3", "2/3", 0.4237], ["S", "2b", "1/3", "2/3", 0.7867], ["S", "6c", 0.0937, 0.5734, 0.2677], ["S", "6c", 0.1054, 0.2428, 0.5907]], "relaxed_in": "r²SCAN", "starting_structure": "a guess, made by putting other elements into another crystal's structure, and relaxing or resizing it with learned potentials"}, "ground_state": {"method": "r²SCAN", "program": "dft", "energy_above_hull_meV_per_atom": 18, "magnetic_order": "none"}, "notes_on_the_results": {"notes": ["By Löwdin's projections, Al's p orbital along the axis of Vzz holds 0.57 electrons, and the two across it 0.54 each on average. These counts move charge from anions to cations, so they compare only between sites with like neighbours, and to about 0.03 electron. In our tests an imbalance of under 0.2 electron followed the gradient poorly."]}, "run_times": {"this_property": ["r²SCAN single point with electric field gradients (24 atoms, 96 k-points): 27 s on 4 vCPUs (AMD EPYC).", "r²SCAN single point (24 atoms, 96 k-points): 45 s on 4 vCPUs (AMD EPYC).", "Together these used 4.8 vCPU-minutes."]}}